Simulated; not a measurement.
{"formula": "Ni3Si4", "space_group": "R-3m", "property": "relaxed structure and formation energy", "method": {"name": "r²SCAN", "program": "dft", "known_error": "On alloys and other crystals with few anions or none in our tests, it missed measured formation enthalpies by 0.05 eV per atom and volumes by 1.5% on average. Its competing phases and elements may have used one too. Put on one zero, their energies agreed within 0.13 meV per atom in nine of ten, but about one magnetic run in fifty ended in another state."}, "notes": ["A learned potential took the relaxation's first steps, and DFT finished it. No distortion of lower symmetry was looked for, except any that an order of spins or orbitals brings, so the crystal may be unstable against one.", "The hull is built from a list of measured and predicted phases of these elements, in the same method. Most of those were relaxed by a learned potential and then loosely by DFT, which in a few left the potential's cell as it was.", "In our tests the cohesive energies of 22 transition metals missed by 0.4 eV per atom on average, and a compound carries its elements' errors in proportion.", "The states at the Fermi level are averaged over about 0.1 eV.", "A label such as Ni1 counts that element's sites, in the structure's order.", "The formation energy is relative to ferromagnetic fcc Ni and diamond Si."], "values": {"formation_energy_eV_per_atom": -0.374, "energy_above_hull_meV_per_atom": 48, "cohesive_energy_eV_per_atom": 5.04, "band_gap_eV": 0.0, "states_at_fermi_level_per_eV_per_atom": 0.3, "unenhanced_sommerfeld_coefficient_mJ_per_K2_per_mol_of_atoms": 0.71, "density_g_per_cm3": 5.36, "volume_Å3_per_atom": 12.76, "magnetic_order": "none", "dimensions_of_bonding": 3, "is_polar": false, "nearest_neighbours_Å": {"Ni–Si": 2.26, "Ni–Ni": 2.35}, "neighbours": {"Ni1": "2 Ni at 2.35 Å and 6 Si at 2.40 Å", "Ni2": "7 Si (3 at 2.26, 1 at 2.31 and 3 at 2.39 Å) and 1 Ni at 2.35 Å", "Si1": "4 Ni (3 at 2.26 and 1 at 2.31 Å) and 3 Si at 2.54 Å", "Si2": "6 Ni (3 at 2.39 and 3 at 2.40 Å)"}, "lowest_mixture_of_other_formulas": [{"formula": "NiSi", "space_group": "Pnma", "share_of_atoms": 0.571, "formation_energy_eV_per_atom": -0.475, "structure_is_from": "the Materials Project"}, {"formula": "NiSi2", "space_group": "Fm-3m", "share_of_atoms": 0.429, "formation_energy_eV_per_atom": -0.351, "structure_is_from": "the Materials Project"}], "energy_above_that_mixture_meV_per_atom": 48}, "structure": {"cell": {"a": 3.617, "c": 23.658}, "sites": [["Ni", "3a", 0, 0, 0], ["Ni", "6c", 0, 0, 0.0995], ["Si", "6c", 0, 0, 0.1971], ["Si", "6c", 0, 0, 0.3837]], "relaxed_in": "r²SCAN", "before_relaxation": {"source": "a calculated one from the Alexandria database", "space_group": "R-3m", "cell": {"a": 3.639, "c": 23.987}, "sites": [["Ni", "3a", 0, 0, 0], ["Ni", "6c", 0, 0, 0.0994], ["Si", "6c", 0, 0, 0.1968], ["Si", "6c", 0, 0, 0.3827]]}}, "notes_on_the_results": {"notes": ["Another structure of this formula, one built by analogy with a form of Ni₃Sn₄, in space group C2/m, lies 12 meV per atom above the crystal.", "No lower state came from starting with parallel or opposed spins."]}, "run_times": {"relaxation_and_ground_state": ["The learned potential PET-OMat, first guess at the structure, which DFT may not use (7 atoms): 8 s on 4 vCPUs (Intel Xeon).", "r²SCAN single point, 8 runs: from 5 s (7 atoms, 100 k-points, spin-polarised) to 12 s (14 atoms, 200 k-points, spin-polarised, light settings) on 4 vCPUs (AMD EPYC), summing to 63 s.", "r²SCAN single point, 2 runs (14 atoms, spin-polarised, light settings): 10 s (200 k-points) and 11 s (216 k-points) on 16 vCPUs (AMD EPYC).", "r²SCAN relaxation (7 atoms, 400 k-points, 6 steps): 10 s on 4 vCPUs (AMD EPYC).", "r²SCAN single point with band energies (7 atoms, 578 k-points, bands at 267 k-points): 14 s on 4 vCPUs (AMD EPYC).", "Together these used 12 vCPU-minutes."]}}